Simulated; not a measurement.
{"formula": "CuAu12Al6", "space_group": "R-3", "property": "Bader charges", "method": {"name": "r²SCAN, with Bader's analysis of the density", "program": "our DFT code", "known_error": "In our tests on over 100 crystals, our DFT code's and VASP's mean charges of an element differed by 0.01 e in the median, and by about 0.3 e at most, in perchlorates, where our DFT code's match a calculation with all the electrons."}, "notes": ["Sites are numbered by element in the order of the structure's list, and are given only where an element's atoms differ by 0.05 e or more.", "A Bader charge is not an oxidation state: in a salt it's usually smaller, and in an alloy it also counts how the atoms share the space.", "Our own script averages the atoms' charges, and gives any maximum of the density on a bond between two like atoms of a non-metal or metalloid to those atoms.", "Electrons between the atoms, as in an electride, count as an atom's unless the density has a maximum there.", "The values leave out spin–orbit coupling."], "caution": "The crystal's structure or ground state is in some doubt; see the notes after the results.", "values": {"mean_charges_e": {"Cu": 0.33, "Au": -0.99, "Al": 1.92}, "charges_of_unlike_sites_e": {"Au1": -1.1, "Au2": -0.88}, "mean_basin_volumes_Å3": {"Cu": 11.4, "Au": 22.6, "Al": 6.7}}, "structure": {"cell": {"a": 12.746, "c": 6.894}, "sites": [["Cu", "3a", 0, 0, 0], ["Au", "18f", 0.0333, 0.1497, 0.3277], ["Au", "18f", 0.0539, 0.237, 0.9152], ["Al", "18f", 0.0472, 0.7489, 0.4254]], "relaxed_in": "r²SCAN", "starting_structure": "a calculated one from the Alexandria database"}, "ground_state": {"method": "r²SCAN", "program": "our DFT code", "energy_above_hull_meV_per_atom": 82, "magnetic_order": "none"}, "notes_on_the_results": {"notes": ["The remaining notes are on the crystal's structure and ground state.", "The crystal's relaxation moved far from the starting structure."]}, "run_times": {"this_property": ["Our DFT code, r²SCAN single point with Bader charges (19 atoms, 7×7×7 k-mesh): 45 s on 16 vCPUs (Intel Xeon)."]}}